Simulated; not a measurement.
{"formula": "BaNiRuO6", "space_group": "C2", "property": "lattice thermal conductivity", "of": {"temperature_K": 300}, "method": {"name": "harmonic phonons by finite displacements in r²SCAN+U", "program": "Our DFT code for the forces and phonopy 4.13 for the interpolation, with our own scripts for the force constants and sums", "known_error": "In our tests of r²SCAN, 11 of 136 crystals with a measured structure had an imaginary mode, and in 7 crystals whose lowest mode was at 20i to 73i cm⁻¹, VASP's lay within 9 cm⁻¹ of it."}, "notes": ["The remaining notes are on the crystal's structure and ground state.", "r²SCAN+U can choose the wrong magnetic order, or give one to a crystal that really has none."], "caution": "Some of these results are doubtful; see the notes after them.", "values": {"conductivity_W_per_m_K": null}, "structure": {"cell": {"a": 5.057, "b": 9.005, "c": 5.593, "beta": 91.35}, "sites": [["Ba", "2a", 0, 0, 0], ["Ni", "2b", 0, 0.3343, 0.5], ["Ru", "2b", 0, 0.6676, 0.5], ["O", "4c", 0.099, 0.5127, 0.3059], ["O", "4c", 0.201, 0.8077, 0.3139], ["O", "4c", 0.2096, 0.207, 0.3013]], "relaxed_in": "r²SCAN+U (U = 2.4 eV on Ni)", "starting_structure": "a calculated one from the Alexandria database"}, "ground_state": {"method": "r²SCAN+U", "program": "our DFT code", "energy_above_hull_meV_per_atom": 85, "magnetic_order": "antiferromagnetic"}, "notes_on_the_results": {"notes": ["No conductivity was calculated, since the Boltzmann equation needs every phonon to be real.", "There are imaginary modes at 5 of the 6 wavevectors that were calculated. The lowest calculated mode is 81i cm⁻¹ at Γ. It has 88% of its kinetic energy on O and 11% on Ba. O moves furthest. So the crystal would distort at 0 K, unless zero-point motion prevents it. Heat can make such a structure stable, which harmonic phonons can't show.", "The remaining notes are on the crystal's structure and ground state.", "The crystal has moments on Ru, which has no U, and in our tests on such compounds the gap in r²SCAN+U was typically a third of HSE06's.", "The ground state leaves out spin–orbit coupling, which is strong on Ru, and can change or remove the moments, and with them the order and any gap."]}, "run_times": {"this_property": ["Our DFT code, r²SCAN+U single point, 131 runs (spin-polarised): from 38 s (18 atoms, 240 k-points) to 3.5 min (36 atoms, 120 k-points) on 16 vCPUs, summing to 2.9 h.", "Our DFT code, PBEsol+U single point, 4 runs (18 atoms, spin-polarised): from 11 s (24 k-points, light settings) to 20 s (36 k-points) on 4 vCPUs (AMD EPYC), summing to 59 s.", "Our DFT code, PBEsol+U single point, 2 runs (18 atoms, spin-polarised): 16 s (144 k-points) and 19 s (192 k-points) on 16 vCPUs (AMD EPYC).", "Our DFT code, PBEsol+U search for the lowest filling of the orbitals, 2 runs (18 atoms, 12 k-points, spin-polarised, light settings): 8 to 26 s each on 4 vCPUs (AMD EPYC).", "Our DFT code, PBEsol+U relaxation (18 atoms, 80 k-points, spin-polarised, 9 steps): 24 s on 16 vCPUs (AMD EPYC).", "Our DFT code, PBEsol+U single point with band energies, 2 runs (18 atoms, 144 k-points, spin-polarised): 23 s (bands at 43 k-points) and 60 s (bands at 161 k-points) on 16 vCPUs (AMD EPYC).", "Our DFT code, PBEsol+U DFPT permittivity and Born charges with their ground state (18 atoms, 144 k-points, further k-points of its own for the field's response, spin-polarised): 94 s on 16 vCPUs (AMD EPYC).", "phonopy, phonon spectrum and thermal properties from given force constants (9 atoms): 5 s on 4 vCPUs (AMD EPYC).", "phonopy, phonon density of states from given force constants (9 atoms): 3 s on 4 vCPUs (AMD EPYC).", "Together these used 47 vCPU-hours."]}}